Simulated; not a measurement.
{"series": "Sb in place of the Si on the dangling bonds in a stack of SiO₂ on strained Si₀.₇₅Ge₀.₂₅(110)", "what_changes": "the site", "about": "These values are gathered from the members' own records, and the series may have further members that aren't given here. A pair of members is compared in the methods that have both. The methods disagree on it if two put it in opposite orders, each by more than any stated margin, and it's otherwise too close to tell if one is within that margin. Signs are counted likewise. A percentage is null where the mean size is within the margin. Agreement between methods doesn't show that they're right.", "quantities": [{"quantity": "the energy that passivation takes up, in eV, with atoms exchanged with their elements and the Fermi level at mid-gap in Si₀.₇₅Ge₀.₂₅", "methods_and_checks": ["Plane-wave PAW DFT, with waves that fade out about a cutoff of 510 eV and end at 561, the one k-point (¼, ¼, ¼) and 0.01 eV of Gaussian smearing. The meta-GGA r²SCAN and the screened hybrid HSE06 each relaxed all the atoms, at a fixed lattice. The learned potential PET-MAD proposed the forms. Each defect is in its lowest held charge, and a group such as OH is whole unless a note says otherwise. A layer's band edges are calculated apart, in the same functional on a k-mesh, and lined up by the potential at its inner atoms. They are the bulk material's, and lack a thin layer's confinement, though a monolayer's are those of the lone sheet. A crystal's have r²SCAN's shift from spin–orbit coupling, which nothing else has, and a glass's lie in the tails of its bands. Against 10 measured activation energies of H₂'s reaction with dangling bonds and of the H's loss, with zero-point terms, HSE06 was 0.35 eV off on average (16% of their size). That missed our marks, but beat predicting no change between like cases. The others' mean misses were: HISS 0.36 eV (17%), r²SCAN 0.39 eV (18%). At the Si and Ge of a channel, its barriers counted from H₂ in the gas were on average 0.33 eV too low (21%), and its energies to free an H atom 0.48 eV too high (18%). Some of the measured barriers count from H₂ dissolved in the oxide, which could move that first error by 0.1 eV (6%) either way. Those are all in Si, SiGe, SiC or SiO₂, and no other material's, passivant's or step's energy was checked. r²SCAN's anharmonic X–H stretches were on average 2.6% from 12 measured ones, some of them on free surfaces. That failed our check, as it did no better between like cases than predicting no change. Against 10 measured levels of dangling bonds at Si and SiC under SiO₂, HSE06 was 0.58 eV off on average (28% of the gap). That failed our check, as it did no better between like cases than predicting no change. On Si its +1/0 levels were on average 0.31 eV too low (28%), and its 0/−1 levels 0.13 eV too high (12%). On SiC those of a C adatom over a second-layer C, which may not be the measured centre, were 2.01 eV too high (62%). Against 46 measured levels of main-group defects in bulk crystals, placed in the middle of such stacks' channels, HSE06 gave a value for 43, and was 0.13 eV off on average (7% of the gap). That missed our marks, but beat predicting no change between like cases. Against 24 measured levels of transition metals placed likewise, HSE06 was 0.18 eV off on average (13% of the gap). That passed our check. Against 9 measured levels in insulators, which are less surely assigned, HSE06 gave a value for 7, and was 0.54 eV off on average (8% of the insulator's calculated gap), mostly too low. That missed our marks, but beat predicting no change between like cases. Against 36 measured valence offsets at insulators, HSE06 was 0.73 eV off on average (36% of their size), mostly too low. That missed our marks, but beat predicting no change between like cases. HSE06's isotropic hyperfine couplings were a median of 22% from 9 measured ones. That missed our marks, but beat predicting no change between like cases."], "members": [{"member": "a dangling bond on Si, backed by three O, at H127, 4.3 Å into the amorphous SiO₂ from interface 2, strained Si₀.₇₅Ge₀.₂₅(110) under SiO₂", "note": "At mid-gap HSE06 has the charge +1 when bare, and 0 with the passivant. Bare: In r²SCAN the search found a lower electronic state for charge −1, whose energy is given without a relaxation of its own.", "HSE06": 1.77, "HISS": 2.05, "r²SCAN": 1.65}, {"member": "a dangling bond on Si, backed by three Si (a centre of the Pb family), at H124, 0.8 Å into the Si₀.₇₅Ge₀.₂₅ from interface 2, strained Si₀.₇₅Ge₀.₂₅(110) under SiO₂", "HSE06": -0.73, "HISS": -0.79, "r²SCAN": -0.7}, {"member": "a dangling bond on Si, backed by two O and one Si, at H123, 1.4 Å into the amorphous SiO₂ from interface 1, strained Si₀.₇₅Ge₀.₂₅(110) under SiO₂", "HSE06": 1.16, "HISS": 1.26, "r²SCAN": 1.14}], "agreement": {"margin": 0.05, "all methods": {"on_each_member's_sign": {"agree": 3, "disagree": 0}, "on_each_pair's_order": {"agree": 3, "disagree": 0}}, "HISS against HSE06": {"on_each_member's_sign": {"agree": 3, "disagree": 0}, "on_each_pair's_order": {"agree": 3, "disagree": 0}, "mean_difference": 0.107, "mean_absolute_difference_as_percent_of_the_mean_size": 12.0, "mean_absolute_difference_in_changes_between_members_as_percent_of_their_mean_size": 13.6}, "r²SCAN against HSE06": {"on_each_member's_sign": {"agree": 3, "disagree": 0}, "on_each_pair's_order": {"agree": 3, "disagree": 0}, "mean_difference": -0.0367, "mean_absolute_difference_as_percent_of_the_mean_size": 4.6, "mean_absolute_difference_in_changes_between_members_as_percent_of_their_mean_size": 6.0}}}]}